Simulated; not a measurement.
{"material": "amorphous SiO₂/largely crystalline HfO₂ with an oxide layer of 75% Nb and 25% Lu", "family": "dipole layers between amorphous silica and largely crystalline hafnia", "design": {"dopant": "Lu", "codopant": "Nb", "share": 75}, "added_cations_1e14_per_cm2": {"Lu": 1.81, "Nb": 5.44}, "method": "Learned potentials made this structure. NEP89 quenched the two films, and PET-MAD relaxed them, and then, with every mass set to 25 u, melted the middle of the stack at 5000 K, held it at 3200 K for 4.5 ps, cooled it to 1400 K in 9 ps and then to 100 K, and relaxed it. r²SCAN at 500 eV (PAW, Γ point, dipole correction) then relaxed it for up to 12 steps, towards 0.12 eV/Å. Atoms tagged 0 stayed where the potentials put them, and those tagged 2 moved as one body. The undoped stacks' and crystalline oxides' values were calculated beforehand in the DFT code, with the same PAW files. A threshold shift is the vacuum step of a blank, which is the same stack with a layer of HfO₂, less this stack's.", "check_against_measurements": "This method missed its check: for six elements, differences between mean shifts were 0.32 V off, where 0.25 was allowed and predicting no change gives 0.44. That supports a large change's direction, and not its size. The other quantities are unchecked. No measured shift was compared for Lu. No measured shift was compared for Nb.", "limits": "There is no silicon channel, gate metal or fixed charge, and the layer was put at the interface by hand. The potentials have no explicit long-range electrostatics. PET-MAD's energies favour large dipoles more than r²SCAN's do, so it probably exaggerates differences between layers. The slab's free faces can set its gap. The melt's height is fixed by an assumed volume for each oxide, which the added thickness mostly repeats.", "note": "This is one small glass. Its step scatters from glass to glass by 0.6 to 1.2 V, depending on the layer, so only the mean of many is a prediction. A state's shares are as the DFT code divides it among the atoms, and another division would give other shares.", "zero_of_the_shifts": "The blank only adds HfO₂ to HfO₂, which should shift nothing, yet its vacuum step lies 0.26 ± 0.05 V from that of the stack with no layer, for an unknown cause. So the zero of these shifts is unsure by about that much, and those from the blank were mostly more negative than the measured ones. This layer's mean shift is negative from the blank and positive from the stack with no layer, so the calculation doesn't show which way it moves a threshold.", "threshold_shift_of_all_cells_V": {"mean": -0.07, "standard_error": 0.066, "cells": 128, "mean_from_the_stack_with_no_layer": 0.194}, "r2SCAN": {"vacuum_step_hafnia_less_silica_eV": -1.492, "slab_gap_eV": 3.266, "highest_filled_state_shares": {"O": 0.92, "Si": 0.03, "Hf": 0.0, "Nb": 0.01, "Lu": 0.04}, "lowest_empty_state_shares": {"O": 0.32, "Si": 0.01, "Hf": 0.02, "Nb": 0.65, "Lu": 0.0}, "threshold_shift_V": -0.893, "largest_force_left_eV_per_angstrom": 0.099, "dopants": {"Lu": {"effective_coordination_number": 4.57, "oxygen_bond_angstrom": 2.161, "share_of_its_oxygens_on_Si": 0.6, "share_of_its_oxygens_on_Hf": 0.4}, "Nb": {"effective_coordination_number": 4.38, "oxygen_bond_angstrom": 1.901, "share_of_its_oxygens_on_Si": 0.32, "share_of_its_oxygens_on_Hf": 0.4}}, "Si_O_Si_bridges": 40, "oxygens_on_one_Si": 16, "O_O_bonds": 0}, "structure_from_the_learned_potentials": {"cell_angstrom": [10.5, 10.5, 30.0], "elements": "O Si Si Si O O O Si O O O Si Si O Si O Si Si Si O Si O O Si O O O Si Si O O O O O Si O O Si O O Si O O O O Si O O Si O O O O Si O Si O O O Si Si O O Si O O O O O O O O Hf O O Hf O O O O Hf O O Hf Hf O Hf O O O Hf O Hf O O O O O Hf O Hf O O O Hf O O Hf O O Hf Hf O O Hf O O O O Hf Hf O O O O Hf O Hf O O Hf O O O Hf O O O Hf O Hf O O Hf O Nb O Nb Nb O O O Nb Nb O O O O O O O O O O O O Lu Lu O Nb", "tags": "11100011111001000110111001011001110001011000001100101011000001110010000121212211121221122211111221212111221211112122221122111122221211222222112111111111111111111111111111", "positions_angstrom": [[3.922, 5.53, 17.419], [4.206, 4.298, 11.629], [6.387, 7.408, 9.358], [1.159, 3.825, 6.156], [6.919, 7.622, 6.171], [6.469, 1.469, 6.393], [10.169, 3.942, 10.012], [9.369, 2.62, 10.62], [6.014, 9.115, 17.318], [7.427, 0.215, 11.338], [4.064, 10.129, 11.547], [8.874, 3.632, 6.481], [10.361, 4.846, 8.656], [1.21, 3.474, 13.121], [3.841, 4.795, 5.959], [1.033, 4.197, 7.742], [7.846, 0.888, 7.07], [7.134, 1.111, 10.066], [4.724, 10.004, 10.023], [4.77, 3.497, 5.56], [6.952, 5.679, 11.926], [9.998, 1.176, 10.183], [2.266, 0.901, 13.021], [8.081, 8.376, 7.055], [1.217, 0.791, 8.392], [8.399, 5.182, 12.43], [1.856, 8.238, 7.573], [3.132, 0.033, 17.747], [0.479, 0.021, 9.595], [8.982, 2.022, 6.774], [10.392, 9.069, 9.025], [3.555, 9.639, 16.473], [5.502, 8.574, 10.09], [6.487, 6.832, 12.994], [2.26, 1.358, 7.29], [3.602, 4.779, 7.558], [3.718, 9.927, 8.783], [5.986, 2.197, 15.469], [2.317, 4.683, 5.367], [7.783, 2.617, 10.236], [2.478, 2.502, 13.465], [7.567, 8.204, 8.614], [1.594, 2.268, 6.141], [10.159, 4.002, 5.529], [4.715, 6.122, 5.638], [6.066, 3.047, 6.444], [2.781, 6.57, 14.905], [5.51, 0.913, 9.847], [0.318, 7.854, 8.049], [0.245, 6.421, 8.822], [1.503, 10.128, 10.792], [8.157, 9.908, 6.514], [6.032, 1.836, 13.914], [4.162, 3.597, 8.501], [9.431, 2.736, 12.229], [5.178, 9.761, 16.141], [7.372, 3.883, 5.919], [3.384, 2.216, 8.102], [7.768, 0.681, 8.656], [3.17, 9.232, 7.406], [5.41, 7.195, 6.648], [4.015, 4.026, 10.041], [6.956, 6.372, 10.449], [2.477, 10.119, 12.072], [5.585, 6.609, 8.163], [2.811, 0.039, 6.513], [3.663, 3.038, 12.452], [9.612, 7.793, 6.928], [8.996, 4.578, 7.804], [4.389, 8.449, 6.716], [5.712, 3.369, 8.015], [5.368, 0.879, 16.257], [4.225, 10.496, 24.204], [9.118, 8.637, 17.448], [5.698, 10.498, 22.819], [3.128, 10.446, 20.584], [2.933, 8.754, 24.576], [8.218, 6.996, 22.625], [1.243, 5.138, 16.999], [6.67, 7.06, 16.176], [0.549, 1.899, 19.018], [8.221, 3.497, 22.626], [7.15, 8.613, 20.944], [4.225, 3.497, 24.207], [6.809, 5.25, 23.111], [4.726, 3.426, 18.893], [0.621, 5.224, 19.386], [5.692, 6.998, 22.817], [0.126, 1.746, 24.627], [0.126, 8.748, 24.63], [5.904, 1.747, 19.363], [9.485, 3.831, 14.939], [8.426, 3.519, 20.48], [7.002, 1.99, 21.008], [1.839, 5.276, 21.014], [2.972, 10.498, 22.619], [5.373, 8.746, 24.632], [1.87, 8.747, 21.036], [9.477, 3.497, 24.208], [1.947, 3.608, 19.018], [1.559, 5.251, 23.105], [4.37, 1.714, 20.767], [7.142, 0.079, 19.259], [5.241, 3.452, 16.087], [1.562, 1.749, 23.104], [0.441, 7.0, 22.814], [9.581, 1.796, 20.6], [6.812, 1.747, 23.112], [4.588, 7.268, 19.03], [10.225, 0.036, 19.013], [5.91, 8.825, 19.277], [8.425, 6.884, 20.476], [5.697, 3.498, 22.82], [7.026, 5.168, 20.72], [1.562, 8.75, 23.103], [0.446, 10.499, 22.814], [0.124, 5.248, 24.63], [5.371, 5.248, 24.633], [7.111, 6.964, 18.808], [3.294, 3.465, 20.52], [9.475, 6.998, 24.207], [8.223, 10.491, 22.627], [10.226, 2.066, 17.088], [9.869, 3.642, 18.91], [8.554, 5.073, 17.035], [8.716, 10.414, 20.492], [2.97, 3.5, 22.623], [9.48, 10.495, 24.206], [8.184, 5.25, 24.581], [8.186, 1.75, 24.582], [0.298, 8.599, 18.638], [2.93, 5.253, 24.576], [1.204, 8.03, 16.839], [7.444, 3.019, 18.634], [6.811, 8.748, 23.11], [2.966, 7.007, 22.621], [0.445, 3.5, 22.815], [2.934, 1.75, 24.576], [4.222, 6.999, 24.205], [5.374, 1.747, 24.633], [3.184, 7.17, 20.55], [1.811, 1.662, 20.795], [8.184, 8.747, 24.583], [5.444, 5.46, 18.915], [2.447, 1.478, 17.683], [2.324, 6.557, 16.855], [7.836, 9.356, 13.777], [2.23, 6.749, 13.165], [7.222, 7.796, 14.438], [7.557, 2.22, 16.003], [2.181, 9.718, 18.78], [9.758, 6.663, 18.75], [9.946, 4.227, 13.277], [8.382, 6.985, 17.017], [5.497, 9.125, 14.68], [9.633, 5.23, 20.844], [3.346, 5.664, 12.081], [0.572, 6.049, 13.11], [4.458, 0.158, 18.794], [4.437, 8.92, 20.785], [1.873, 6.898, 18.973], [2.775, 2.658, 15.001], [4.294, 5.308, 20.544], [9.632, 8.573, 20.445], [5.768, 4.57, 11.932], [8.881, 7.17, 15.128], [3.279, 3.403, 16.869], [6.247, 0.043, 13.012], [2.283, 8.627, 12.763], [8.79, 3.192, 16.973]]}, "structure_after_r2SCAN": {"cell_angstrom": [10.5, 10.5, 30.0], "elements": "O Si Si Si O O O Si O O O Si Si O Si O Si Si Si O Si O O Si O O O Si Si O O O O O Si O O Si O O Si O O O O Si O O Si O O O O Si O Si O O O Si Si O O Si O O O O O O O O Hf O O Hf O O O O Hf O O Hf Hf O Hf O O O Hf O Hf O O O O O Hf O Hf O O O Hf O O Hf O O Hf Hf O O Hf O O O O Hf Hf O O O O Hf O Hf O O Hf O O O Hf O O O Hf O Hf O O Hf O Nb O Nb Nb O O O Nb Nb O O O O O O O O O O O O Lu Lu O Nb", "tags": "11100011111001000110111001011001110001011000001100101011000001110010000121212211121221122211111221212111221211112122221122111122221211222222112111111111111111111111111111", "positions_angstrom": [[3.938, 5.485, 17.361], [4.229, 4.287, 11.622], [6.39, 7.403, 9.353], [1.159, 3.825, 6.156], [6.919, 7.622, 6.171], [6.469, 1.469, 6.393], [10.17, 3.942, 10.014], [9.37, 2.61, 10.612], [6.037, 9.073, 17.248], [7.446, 0.195, 11.309], [4.064, 10.118, 11.531], [8.874, 3.632, 6.481], [10.361, 4.846, 8.656], [1.236, 3.44, 13.07], [3.841, 4.795, 5.959], [1.033, 4.197, 7.742], [7.846, 0.888, 7.07], [7.135, 1.112, 10.059], [4.731, 9.999, 10.017], [4.77, 3.497, 5.56], [6.979, 5.669, 11.897], [9.997, 1.172, 10.172], [2.279, 0.878, 13.005], [8.081, 8.376, 7.055], [1.217, 0.791, 8.392], [8.424, 5.145, 12.378], [1.856, 8.238, 7.573], [3.166, -0.016, 17.68], [0.478, 0.02, 9.59], [8.982, 2.022, 6.774], [10.392, 9.069, 9.025], [3.591, 9.626, 16.384], [5.508, 8.569, 10.086], [6.565, 6.862, 12.94], [2.26, 1.358, 7.29], [3.602, 4.779, 7.558], [3.718, 9.927, 8.783], [6.036, 2.179, 15.422], [2.317, 4.683, 5.367], [7.782, 2.615, 10.233], [2.501, 2.474, 13.429], [7.567, 8.204, 8.614], [1.594, 2.268, 6.141], [10.159, 4.002, 5.529], [4.715, 6.122, 5.638], [6.066, 3.047, 6.444], [2.772, 6.512, 14.838], [5.513, 0.912, 9.845], [0.318, 7.854, 8.049], [0.245, 6.421, 8.822], [1.516, 10.126, 10.772], [8.157, 9.908, 6.514], [6.062, 1.837, 13.864], [4.162, 3.597, 8.501], [9.438, 2.704, 12.222], [5.214, 9.74, 16.076], [7.372, 3.883, 5.919], [3.384, 2.216, 8.102], [7.768, 0.681, 8.656], [3.17, 9.232, 7.406], [5.41, 7.195, 6.648], [4.027, 4.018, 10.038], [6.968, 6.349, 10.416], [2.482, 10.102, 12.052], [5.585, 6.609, 8.163], [2.811, 0.039, 6.513], [3.693, 3.017, 12.435], [9.612, 7.793, 6.928], [8.996, 4.578, 7.804], [4.389, 8.449, 6.716], [5.712, 3.369, 8.015], [5.431, 0.854, 16.207], [4.269, 10.436, 24.127], [9.151, 8.601, 17.402], [5.741, 10.437, 22.742], [3.17, 10.392, 20.51], [2.976, 8.693, 24.5], [8.261, 6.935, 22.548], [1.262, 5.078, 16.932], [6.728, 7.049, 16.102], [0.584, 1.849, 18.942], [8.264, 3.436, 22.549], [7.194, 8.557, 20.869], [4.269, 3.436, 24.13], [6.853, 5.189, 23.034], [4.764, 3.375, 18.833], [0.656, 5.171, 19.32], [5.736, 6.937, 22.74], [0.17, 1.686, 24.55], [0.169, 8.687, 24.553], [5.951, 1.692, 19.284], [9.55, 3.824, 14.913], [8.463, 3.464, 20.403], [7.043, 1.935, 20.931], [1.876, 5.216, 20.94], [3.016, 10.437, 22.542], [5.417, 8.685, 24.556], [1.911, 8.693, 20.958], [9.521, 3.436, 24.131], [1.988, 3.556, 18.947], [1.602, 5.19, 23.028], [4.42, 1.654, 20.698], [7.182, 0.022, 19.193], [5.293, 3.428, 16.053], [1.606, 1.688, 23.027], [0.485, 6.939, 22.738], [9.625, 1.748, 20.525], [6.856, 1.686, 23.036], [4.63, 7.209, 18.968], [10.281, -0.02, 18.96], [5.953, 8.765, 19.203], [8.47, 6.836, 20.403], [5.741, 3.437, 22.743], [7.059, 5.116, 20.638], [1.605, 8.689, 23.026], [0.49, 10.438, 22.737], [0.168, 5.188, 24.553], [5.414, 5.188, 24.556], [7.148, 6.923, 18.738], [3.335, 3.398, 20.449], [9.519, 6.937, 24.13], [8.267, 10.43, 22.55], [10.261, 2.0, 17.029], [9.91, 3.593, 18.838], [8.587, 5.034, 17.0], [8.758, 10.362, 20.421], [3.014, 3.439, 22.546], [9.524, 10.434, 24.129], [8.227, 5.189, 24.504], [8.23, 1.689, 24.505], [0.344, 8.551, 18.576], [2.974, 5.192, 24.499], [1.234, 7.974, 16.78], [7.483, 2.968, 18.562], [6.854, 8.687, 23.033], [3.009, 6.946, 22.544], [0.488, 3.439, 22.738], [2.977, 1.689, 24.499], [4.266, 6.938, 24.128], [5.418, 1.686, 24.556], [3.224, 7.117, 20.474], [1.86, 1.609, 20.721], [8.227, 8.686, 24.506], [5.482, 5.402, 18.864], [2.467, 1.422, 17.633], [2.342, 6.496, 16.795], [7.905, 9.394, 13.789], [2.234, 6.732, 13.105], [7.306, 7.802, 14.393], [7.612, 2.189, 15.935], [2.241, 9.638, 18.705], [9.805, 6.62, 18.689], [9.98, 4.209, 13.232], [8.431, 6.94, 16.956], [5.534, 9.106, 14.62], [9.666, 5.176, 20.776], [3.36, 5.651, 12.04], [0.578, 6.025, 13.017], [4.494, 0.116, 18.715], [4.482, 8.874, 20.706], [1.915, 6.838, 18.908], [2.807, 2.621, 14.966], [4.327, 5.252, 20.476], [9.672, 8.522, 20.381], [5.786, 4.571, 11.935], [8.949, 7.134, 15.066], [3.318, 3.359, 16.832], [6.282, 0.025, 12.992], [2.288, 8.612, 12.737], [8.847, 3.154, 16.896]]}, "run_times": ["melt and quench of 2 cells with the learned potential PET-MAD, 64 runs (170 atoms): 2,197 to 5,024 s each on 4 vCPUs (AMD EPYC, Intel Xeon).", "r²SCAN relaxation, 128 runs (170 atoms): 110 to 1,292 s each on 16 vCPUs (AMD EPYC, Intel Xeon).", "HSE06 single point, 4 runs (170 atoms): 473 to 808 s each on 16 vCPUs (AMD EPYC, Intel Xeon)."]}